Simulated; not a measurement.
{"formula": "La5CuTi2O7S5", "space_group": "Pnma", "property": "band gap", "method": {"name": "HSE06, without phonons or spin–orbit coupling, but for the values that name the coupling", "program": "dft", "known_error": "In our tests on 25 oxides of early transition metals to which it gave 2 to 4 eV, HSE06 missed the measured gap, mostly an edge of absorption, by 0.4 eV on average, and was usually too wide."}, "notes": ["HSE06's band edges were sought on its k-mesh, at points where the ground state's bands lie at or near their edges, and where its own levels pointed to a narrower gap. So a place that symmetry doesn't fix is usually taken from those bands, and is only rough.", "Coordinates of k are in the reciprocal axes of the conventional cell."], "structure": {"cell": {"a": 19.443, "b": 3.956, "c": 18.247}, "sites": [["La", "4c", 0.0124, 0.25, 0.1222], ["La", "4c", 0.1063, 0.25, 0.4999], ["La", "4c", 0.1953, 0.25, 0.2109], ["La", "4c", 0.318, 0.25, 0.4692], ["La", "4c", 0.4595, 0.25, 0.8029], ["Cu", "4c", 0.3578, 0.25, 0.1452], ["Ti", "4c", 0.1226, 0.25, 0.8267], ["Ti", "4c", 0.3032, 0.25, 0.8852], ["O", "4c", 0.0292, 0.25, 0.8067], ["O", "4c", 0.0737, 0.25, 0.2452], ["O", "4c", 0.2001, 0.25, 0.4021], ["O", "4c", 0.2051, 0.25, 0.8909], ["O", "4c", 0.325, 0.25, 0.7898], ["O", "4c", 0.3798, 0.25, 0.3422], ["O", "4c", 0.3938, 0.25, 0.9224], ["S", "4c", 0.0684, 0.25, 0.9671], ["S", "4c", 0.1722, 0.25, 0.7081], ["S", "4c", 0.2806, 0.25, 0.0457], ["S", "4c", 0.3699, 0.25, 0.6188], ["S", "4c", 0.4684, 0.25, 0.0944]], "relaxed_in": "r²SCAN", "starting_structure": "a measured one from the Crystallography Open Database"}, "values": {"band_gap_eV": 2.44, "gap_type": "indirect", "valence_top_at": "Γ", "conduction_bottom_at": "near k = (0.5, 0.14, 0.5)", "least_direct_gap_eV": 2.47, "least_direct_gap_at": "Γ", "band_gap_with_spin_orbit_eV": 2.43}, "measured": ["Measured: band gap 1.9 eV."], "ground_state": {"method": "r²SCAN", "program": "dft", "energy_above_hull_meV_per_atom": 0, "band_gap_eV": 1.5, "magnetic_order": "none"}, "notes_on_the_results": {"notes": ["The gap with spin–orbit coupling is HSE06's, less the 0.01 eV that the coupling takes from the gap in r²SCAN on this structure."]}, "run_times": {"this_property": ["HSE06 single point with band energies (80 atoms, 5 k-points, bands at 1 k-point): 61 s on 32 vCPUs (AMD EPYC).", "r²SCAN+SOC single point with band energies (80 atoms, 8 k-points, with a search for the band edges over many further k-points): 3.6 min on 16 vCPUs (AMD EPYC).", "Together these used 90 vCPU-minutes.", "Of these, the runs added for a study of the band edges with spin–orbit coupling (methods run: r²SCAN+SOC) used 57 vCPU-minutes.", "A calculation may also rest on runs that weren't added for it."]}}